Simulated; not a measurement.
{"fragment": "CHCHCHCCCO", "formula": "C6H3O", "face": "Ru(10-11)", "about": "Part of a network of reactions for the thermal atomic layer deposition of Ru on itself. The slab was cut from the crystal at rev-vdW-DF2's lattice (a = 2.711, c = 4.276 Å), and is 6.5 Å thick, with its lowest 50% of atoms held. In rev-vdW-DF2 its surface energy is 10% above that of the lowest face that was tried, (0001). In rev-vdW-DF2's tests of this slab with Cl, CO and an adatom, a finer k-mesh than the energies' moved an energy of adsorption by up to 0.02 eV (1.0%), a wider cell (where the site was the same) by 0.008 eV (0.4%), and more held layers by 0.09 eV (4.8%), where the percentages are of those energies' mean size.", "method": "Plane-wave PAW DFT. rev-vdW-DF2 made the structures and vibrations, from starts that learned potentials proposed, and r²SCAN+rVV10, optB88-vdW and RPBE are single points on those structures. optB88-vdW is close kin to rev-vdW-DF2, so their agreement shows little, and RPBE has no dispersion, so it binds large fragments too weakly. A star marks what is adsorbed. Each fragment is alone in its cell on a clean face, where a film that grows is crowded and rough. Energies are electronic, with no zero-point energy unless they say so. The slab is Ru56, with its lowest 28 atoms held, in a cell of 0.93 nm² by 22.5 Å, with a dipole correction. Its k-mesh is 2×2 shifted for structures and 3×3 for energies, which are extrapolated from a Gaussian smearing of 0.2 eV. Each energy had a search for lower electronic states. rev-vdW-DF2's also tested for a magnet, and the other methods have spin only where it found one. Free molecules and solids were relaxed in rev-vdW-DF2 too, in cells and meshes of their own, and each method has one cutoff for them and the slab. Atoms count as bonded within 1.22 times the sum of their covalent radii plus 0.1 Å, and hollows of different stacking aren't told apart. Wavenumbers are with the slab held still, so by the reduced mass the stretch of a bond to one of its atoms is too low, by up to about half where that atom is much the lighter.", "search": "The learned potential PET-MAD relaxed 112 starts, which were made by docking it at random sites. It then tried 96 changes to the lowest. Another learned potential relaxed 144 more starts. DFT relaxed 5 of the proposed structures.", "known_errors": ["Against 9 binding energies of H, O and small molecules on Ru, Rh and Ir, derived from measurements, the mean absolute error was 0.33 eV (29% of the mean size) in rev-vdW-DF2, 0.49 (43%) in r²SCAN+rVV10, 0.33 (29%) in optB88-vdW and 0.29 (25%) in RPBE. In rev-vdW-DF2, all of them were too strong. RPBE's error is mostly that of NH₃ and two alkanes, which it binds too weakly or not at all. In rev-vdW-DF2, 7 differences between them of over 0.2 eV (0.61 on average) were 25% off, and 100% had the right sign. So rev-vdW-DF2 missed our pass mark (0.2 eV and 25%, with differences under 50% off and 85% right in sign). Trends between faces are barely tested. No measured case had a halogen, a precursor or a large ligand, or was on Mo or a compound.", "A random 75 early fragments were searched again, about three times as hard and from another seed. In rev-vdW-DF2 that found a state over 0.1 eV lower (3% of a mean formation energy) in 6 of them, by at most 0.8 eV. The larger ones among them had had about 50 to 65 starts on PET-MAD, where later ones have 112."], "first_starts_that_became_something_else_on_PET-MAD": {"CCHCHCCCO* + H*": 3, "cyclo[C(O)CCCHCHCH]*": 2, "cyclo[CCCCHCHCHO]*": 1, "CHCCHCCCO* + H*": 1, "others": 5}, "formation_energy_eV": {"reaction": "6 CH4(g) + H2O(g) → CHCHCHCCCO* + 11.5 H2(g)", "rev-vdW-DF2": 5.56, "r²SCAN+rVV10": 6.25, "optB88-vdW": 5.81, "RPBE": 8.05, "range": "2.49 eV, 39% of their mean size (0.69 eV without RPBE)", "signs": "agree"}, "in_rev-vdW-DF2": {"bonded": "C to 3 Ru (×2); C to 1 Ru (×2); C to 2 Ru (×2); O to 1 Ru", "bonds_to_the_slab_Å": {"C1–Ru(s)": [2.07, 2.15, 2.21], "C3–Ru(s)": [2.29], "C5–Ru(s)": [2.25], "C7–Ru(s)": [2.06, 2.13], "C8–Ru(s)": [2.1, 2.2], "C9–Ru(s)": [2.13, 2.26, 2.46], "O10–Ru(s)": [2.29]}, "own_bonds_Å": {"C1–H2": 1.14, "C1–C3": 1.44, "C3–C5": 1.46, "C5–C7": 1.43, "C7–C8": 1.41, "C8–C9": 1.38, "C9–O10": 1.26}, "bader_charge_e": -1.27, "bader_charges_e": {"C1": -0.41, "C3": -0.07, "C5": -0.07, "C7": -0.22, "C8": -0.25, "C9": 0.6, "O10": -1.03}, "work_function_eV": {"clean": 5.2, "with_it": 4.86}, "d_band_centre_of_the_bonded_atoms_when_clean_eV": -1.38, "largest_move_of_a_slab_atom_Å": 0.15, "wavenumbers_cm-1": "66 145 185 225 290 305 322 339 369 425 445 486 495 592 616 660 770 819 855 950 1035 1081 1144 1271 1321 1408 1645 2530 3050 3064", "poses_and_their_eV_above_it_on_the_structures_mesh": [["C to 3 Ru (×2); C to 1 Ru (×2); C to 2 Ru (×2); O to 1 Ru", 0.0], ["C to 4 Ru; C to 1 Ru (×2); C to 2 Ru (×3); O to 1 Ru", 0.17], ["C to 2 Ru (×3); C to 1 Ru (×3)", 0.27]], "structure_Å": "C1 0.00 0.00 1.33; H2 -0.67 0.83 1.75; C3 -0.06 -1.27 2.00; H4 -0.91 -1.55 2.64; C5 1.22 -1.96 2.14; H6 1.37 -2.73 2.90; C7 2.28 -1.28 1.47; C8 3.68 -1.41 1.29; C9 5.01 -1.15 1.54; O10 6.00 -1.12 2.30; Ru(s) -0.62 1.43 -0.24; Ru(s) -0.59 -1.35 -0.23; Ru(s) 1.66 0.14 0.11; Ru(s) 1.63 -2.76 0.08; Ru(s) 4.28 -2.67 -0.26; Ru(s) 4.30 0.03 -0.25; Ru(s) 6.57 -1.32 0.10"}, "run_times": ["a search for a fragment's poses with the learned potential PET-MAD (66 atoms): 664 s on 16 vCPUs (AMD EPYC).", "relaxations with a learned potential, and not DFT (66 atoms): 17 s on one shared H100.", "rev-vdW-DF2 relaxation of a slab, 6 runs (56 to 66 atoms): 27 to 277 s each on 16 vCPUs (AMD EPYC, Intel Xeon).", "rev-vdW-DF2 single point on a slab, with a search for lower electronic states, 3 runs (56 to 66 atoms): 19 to 249 s each on 16 vCPUs (AMD EPYC).", "r²SCAN+rVV10 single point on a slab, with a search for lower electronic states, 2 runs (56 to 66 atoms): 134 to 169 s each on 16 vCPUs (AMD EPYC).", "optB88-vdW single point on a slab, with a search for lower electronic states, 2 runs (56 to 66 atoms): 35 to 45 s each on 16 vCPUs (AMD EPYC).", "RPBE single point on a slab, with a search for lower electronic states, 2 runs (56 to 66 atoms): 30 to 65 s each on 16 vCPUs (AMD EPYC, Intel Xeon).", "rev-vdW-DF2 force constants of an adsorbate by finite differences in the DFT code, 2 runs (66 atoms): 733 to 1,287 s each on 16 vCPUs (Intel Xeon)."]}